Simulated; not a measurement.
{"material": "amorphous SiO₂/largely crystalline HfO₂ with an oxide layer of 75% Be and 25% Sc", "family": "dipole layers between amorphous silica and largely crystalline hafnia", "design": {"dopant": "Sc", "codopant": "Be", "share": 75}, "added_cations_1e14_per_cm2": {"Be": 5.44, "Sc": 1.81}, "method": "Learned potentials made this structure. NEP89 quenched the two films, and PET-MAD relaxed them, and then, with every mass set to 25 u, melted the middle of the stack at 5000 K, held it at 3200 K for 4.5 ps, cooled it to 1400 K in 9 ps and then to 100 K, and relaxed it. r²SCAN at 500 eV (PAW, Γ point, dipole correction) then relaxed it for up to 12 steps, towards 0.12 eV/Å. Atoms tagged 0 stayed where the potentials put them, and those tagged 2 moved as one body. The undoped stacks' and crystalline oxides' values were calculated beforehand in the DFT code, with the same PAW files. A threshold shift is the vacuum step of a blank, which is the same stack with a layer of HfO₂, less this stack's.", "check_against_measurements": "This method missed its check: for six elements, differences between mean shifts were 0.32 V off, where 0.25 was allowed and predicting no change gives 0.44. That supports a large change's direction, and not its size. The other quantities are unchecked. No measured shift was compared for Be. Measured with Sc alone, in other stacks: −0.05 V for a whole film of its oxide, with fixed charge taken out (Adachi et al., ECS Transactions 11(4), 157, 2007).", "limits": "There is no silicon channel, gate metal or fixed charge, and the layer was put at the interface by hand. The potentials have no explicit long-range electrostatics. PET-MAD's energies favour large dipoles more than r²SCAN's do, so it probably exaggerates differences between layers. The slab's free faces can set its gap. The melt's height is fixed by an assumed volume for each oxide, which the added thickness mostly repeats.", "note": "This is one small glass. Its step scatters from glass to glass by 0.6 to 1.2 V, depending on the layer, so only the mean of many is a prediction. A state's shares are as the DFT code divides it among the atoms, and another division would give other shares.", "zero_of_the_shifts": "The blank only adds HfO₂ to HfO₂, which should shift nothing, yet its vacuum step lies 0.26 ± 0.05 V from that of the stack with no layer, for an unknown cause. So the zero of these shifts is unsure by about that much, and those from the blank were mostly more negative than the measured ones.", "threshold_shift_of_all_cells_V": {"mean": 0.051, "standard_error": 0.065, "cells": 128, "mean_from_the_stack_with_no_layer": 0.316}, "r2SCAN": {"vacuum_step_hafnia_less_silica_eV": -1.317, "slab_gap_eV": 3.792, "highest_filled_state_shares": {"Si": 0.05, "O": 0.94, "Hf": 0.0, "Be": 0.02, "Sc": 0.0}, "lowest_empty_state_shares": {"Si": 0.0, "O": 0.46, "Hf": 0.53, "Be": 0.0, "Sc": 0.01}, "threshold_shift_V": 0.466, "largest_force_left_eV_per_angstrom": 0.067, "dopants": {"Be": {"effective_coordination_number": 3.53, "oxygen_bond_angstrom": 1.63, "share_of_its_oxygens_on_Si": 0.41, "share_of_its_oxygens_on_Hf": 0.65}, "Sc": {"effective_coordination_number": 4.36, "oxygen_bond_angstrom": 2.092, "share_of_its_oxygens_on_Si": 0.4, "share_of_its_oxygens_on_Hf": 0.7}}, "Si_O_Si_bridges": 41, "oxygens_on_one_Si": 14, "O_O_bonds": 0}, "structure_from_the_learned_potentials": {"cell_angstrom": [10.5, 10.5, 28.0], "elements": "Si O Si O O O O O O Si O O O O Si Si O Si O Si O O O O Si O Si Si O O Si O O Si Si Si O O O Si O Si O O O Si Si Si Si O O O O O O O O O O O Si Si O O Si O O Si O O O O O O O Hf Hf O O Hf O O O Hf O O Hf O Hf O O Hf O Hf O O Hf Hf O O Hf O O Hf O O O O Hf Hf Hf O O O O O Hf O Hf O O O O O O O O Hf Hf O O O Hf Hf Hf O O O O O O Hf Hf O O O Be O Sc Be O O O Be O Be O O Sc Be Be", "tags": "00010100001101010001111001111001111101100101001000011001000111011110001111212111112121212121211111221211212122221112212222211211122122121222122211111111111111111", "positions_angstrom": [[9.522, 5.212, 6.641], [1.116, 10.161, 7.852], [8.882, 2.516, 6.634], [2.792, 1.857, 11.699], [2.77, 6.05, 5.809], [4.142, 0.609, 14.663], [8.828, 3.955, 5.857], [6.67, 3.954, 9.207], [2.35, 8.626, 5.927], [1.227, 9.735, 6.262], [1.131, 7.569, 10.148], [8.454, 5.957, 12.666], [7.623, 1.512, 6.367], [4.564, 8.37, 10.206], [9.323, 7.994, 6.581], [3.456, 4.382, 9.372], [2.025, 3.406, 5.546], [4.542, 7.228, 9.092], [2.175, 1.933, 7.597], [3.214, 0.379, 11.175], [8.584, 1.109, 10.907], [0.865, 1.789, 9.879], [0.627, 3.122, 12.265], [5.944, 7.46, 8.273], [6.15, 8.318, 6.893], [4.773, 0.032, 11.491], [0.725, 3.573, 13.837], [10.142, 7.991, 9.653], [2.926, 0.294, 9.584], [8.635, 5.38, 8.009], [1.447, 2.0, 6.14], [7.153, 9.374, 10.688], [6.424, 2.319, 11.243], [1.212, 9.433, 13.087], [9.359, 5.645, 11.354], [1.585, 2.744, 11.023], [1.71, 0.561, 5.419], [4.354, 3.093, 9.696], [5.889, 8.187, 12.42], [3.375, 7.465, 6.377], [9.518, 6.581, 5.799], [5.103, 10.403, 15.764], [7.717, 8.217, 6.473], [4.256, 5.766, 9.737], [3.365, 7.484, 8.002], [2.111, 4.739, 6.522], [1.282, 7.056, 11.716], [8.258, 4.146, 8.984], [6.875, 0.624, 7.534], [3.033, 4.495, 7.818], [9.944, 7.774, 8.087], [8.308, 1.897, 13.512], [0.426, 5.68, 11.688], [5.924, 9.937, 6.986], [8.842, 2.826, 8.232], [9.734, 9.473, 10.104], [4.935, 7.755, 5.922], [0.576, 4.932, 7.021], [10.242, 9.147, 5.893], [8.356, 9.506, 13.526], [8.38, 10.362, 9.995], [5.902, 2.632, 9.77], [5.98, 1.523, 8.526], [9.028, 7.094, 10.562], [5.56, 9.165, 11.178], [8.963, 4.395, 10.437], [9.893, 7.85, 15.3], [1.67, 0.915, 8.749], [10.326, 1.927, 6.262], [8.086, 10.448, 8.379], [2.145, 4.095, 10.302], [0.341, 8.158, 12.524], [8.482, 0.388, 18.871], [9.571, 5.619, 16.77], [1.186, 4.566, 22.576], [8.325, 9.12, 15.435], [8.191, 6.011, 21.046], [8.33, 2.474, 17.339], [7.495, 4.288, 15.316], [9.996, 4.69, 18.367], [6.199, 1.102, 16.255], [0.354, 3.067, 17.748], [6.434, 2.175, 20.57], [10.11, 1.269, 17.502], [1.179, 2.122, 22.514], [9.025, 0.635, 15.634], [2.935, 3.418, 22.153], [0.29, 2.31, 14.748], [6.436, 3.425, 22.157], [10.018, 9.413, 17.254], [4.689, 9.816, 22.573], [2.966, 0.455, 18.099], [9.933, 7.418, 20.556], [2.752, 6.721, 18.221], [2.104, 6.864, 16.228], [1.046, 0.66, 18.92], [7.655, 2.258, 15.415], [9.182, 9.023, 18.912], [6.439, 10.145, 20.76], [8.192, 9.823, 22.571], [8.865, 5.809, 14.966], [2.939, 4.889, 20.761], [4.137, 9.818, 16.914], [3.3, 5.362, 15.265], [9.936, 10.144, 20.749], [1.526, 0.344, 16.377], [2.934, 2.168, 20.565], [2.277, 3.818, 14.343], [4.689, 0.759, 21.051], [9.939, 8.672, 22.139], [1.187, 0.756, 21.038], [9.928, 2.172, 20.559], [1.064, 5.874, 18.92], [4.769, 0.923, 18.956], [8.161, 5.654, 18.976], [8.187, 2.13, 22.522], [4.689, 6.007, 21.05], [4.666, 6.463, 18.92], [2.94, 8.67, 22.143], [6.449, 7.423, 20.564], [2.942, 7.416, 20.56], [2.941, 10.141, 20.752], [4.683, 4.568, 22.581], [2.093, 8.65, 18.021], [7.636, 8.309, 17.935], [1.188, 7.375, 22.509], [6.133, 6.3, 16.437], [6.564, 6.662, 18.318], [7.837, 7.966, 12.502], [8.199, 7.379, 22.521], [6.438, 4.896, 20.767], [4.349, 7.013, 14.571], [8.187, 0.763, 21.044], [1.188, 6.002, 21.042], [1.209, 8.697, 16.172], [4.682, 2.125, 22.527], [4.798, 4.113, 15.41], [4.694, 7.376, 22.519], [8.188, 4.573, 22.578], [9.938, 4.889, 20.757], [3.273, 4.924, 17.218], [6.444, 8.673, 22.149], [9.934, 3.419, 22.149], [1.19, 9.816, 22.564], [0.344, 0.099, 13.643], [2.677, 6.932, 12.476], [7.737, 1.843, 11.951], [5.774, 3.721, 17.602], [6.401, 2.021, 18.35], [4.231, 3.607, 17.052], [6.12, 9.125, 15.431], [10.362, 4.868, 14.158], [7.43, 7.304, 14.503], [6.1, 4.645, 16.159], [2.184, 8.787, 14.288], [5.84, 7.424, 15.168], [2.272, 9.805, 11.925], [3.351, 2.191, 16.997], [2.565, 1.707, 15.228], [3.266, 7.706, 13.684], [9.798, 1.151, 14.127]]}, "structure_after_r2SCAN": {"cell_angstrom": [10.5, 10.5, 28.0], "elements": "Si O Si O O O O O O Si O O O O Si Si O Si O Si O O O O Si O Si Si O O Si O O Si Si Si O O O Si O Si O O O Si Si Si Si O O O O O O O O O O O Si Si O O Si O O Si O O O O O O O Hf Hf O O Hf O O O Hf O O Hf O Hf O O Hf O Hf O O Hf Hf O O Hf O O Hf O O O O Hf Hf Hf O O O O O Hf O Hf O O O O O O O O Hf Hf O O O Hf Hf Hf O O O O O O Hf Hf O O O Be O Sc Be O O O Be O Be O O Sc Be Be", "tags": "00010100001101010001111001111001111101100101001000011001000111011110001111212111112121212121211111221211212122221112212222211211122122121222122211111111111111111", "positions_angstrom": [[9.522, 5.212, 6.641], [1.116, 10.161, 7.852], [8.882, 2.516, 6.634], [2.693, 1.87, 11.723], [2.77, 6.05, 5.809], [3.908, 0.513, 14.506], [8.828, 3.955, 5.857], [6.67, 3.954, 9.207], [2.35, 8.626, 5.927], [1.227, 9.735, 6.262], [1.075, 7.515, 10.126], [8.303, 5.929, 12.597], [7.623, 1.512, 6.367], [4.516, 8.424, 10.145], [9.323, 7.994, 6.581], [3.426, 4.392, 9.379], [2.025, 3.406, 5.546], [4.542, 7.228, 9.092], [2.175, 1.933, 7.597], [3.145, 0.406, 11.188], [8.542, 1.126, 10.878], [0.822, 1.777, 9.844], [0.449, 3.07, 12.17], [5.944, 7.46, 8.273], [6.15, 8.318, 6.893], [4.693, 0.052, 11.522], [0.49, 3.493, 13.747], [10.089, 7.974, 9.654], [2.934, 0.337, 9.586], [8.635, 5.38, 8.009], [1.447, 2.0, 6.14], [7.077, 9.403, 10.663], [6.35, 2.301, 11.224], [1.078, 9.432, 12.997], [9.268, 5.633, 11.336], [1.5, 2.743, 10.995], [1.71, 0.561, 5.419], [4.329, 3.106, 9.677], [5.764, 8.186, 12.361], [3.375, 7.465, 6.377], [9.518, 6.581, 5.799], [4.84, 10.314, 15.632], [7.717, 8.217, 6.473], [4.232, 5.778, 9.757], [3.365, 7.484, 8.002], [2.111, 4.739, 6.522], [1.186, 7.013, 11.691], [8.258, 4.146, 8.984], [6.875, 0.624, 7.534], [3.033, 4.495, 7.818], [9.944, 7.774, 8.087], [8.144, 1.855, 13.444], [0.326, 5.651, 11.7], [5.924, 9.937, 6.986], [8.842, 2.826, 8.232], [9.683, 9.45, 10.127], [4.935, 7.755, 5.922], [0.576, 4.932, 7.021], [10.242, 9.147, 5.893], [8.181, 9.467, 13.489], [8.344, 10.358, 9.996], [5.872, 2.642, 9.747], [5.98, 1.523, 8.526], [8.959, 7.062, 10.514], [5.483, 9.206, 11.15], [8.937, 4.359, 10.437], [9.644, 7.737, 15.175], [1.67, 0.915, 8.749], [10.326, 1.927, 6.262], [8.086, 10.448, 8.379], [2.105, 4.093, 10.3], [0.236, 8.138, 12.449], [8.149, 0.274, 18.692], [9.315, 5.493, 16.656], [0.84, 4.442, 22.396], [8.09, 9.039, 15.4], [7.845, 5.887, 20.866], [8.073, 2.445, 17.222], [7.237, 4.211, 15.177], [9.658, 4.519, 18.233], [5.93, 1.017, 16.129], [0.122, 2.959, 17.611], [6.088, 2.051, 20.39], [9.845, 1.193, 17.349], [0.833, 1.998, 22.334], [8.768, 0.58, 15.534], [2.589, 3.294, 21.973], [0.071, 2.229, 14.661], [6.09, 3.301, 21.977], [9.717, 9.325, 17.064], [4.343, 9.692, 22.393], [2.664, 0.391, 17.932], [9.587, 7.294, 20.375], [2.422, 6.56, 18.03], [1.846, 6.769, 16.022], [0.719, 0.511, 18.76], [7.383, 2.196, 15.304], [8.916, 8.938, 18.743], [6.093, 10.021, 20.58], [7.846, 9.699, 22.391], [8.619, 5.735, 14.862], [2.593, 4.765, 20.581], [3.835, 9.742, 16.762], [3.076, 5.299, 15.068], [9.589, 10.02, 20.569], [1.254, 0.269, 16.239], [2.588, 2.044, 20.385], [2.045, 3.732, 14.214], [4.343, 0.635, 20.871], [9.593, 8.548, 21.959], [0.841, 0.632, 20.858], [9.582, 2.048, 20.379], [0.731, 5.73, 18.747], [4.454, 0.83, 18.79], [7.81, 5.514, 18.803], [7.841, 2.006, 22.342], [4.343, 5.883, 20.869], [4.337, 6.344, 18.744], [2.594, 8.546, 21.963], [6.103, 7.299, 20.384], [2.596, 7.292, 20.38], [2.595, 10.017, 20.572], [4.337, 4.444, 22.401], [1.759, 8.508, 17.861], [7.391, 8.185, 17.77], [0.842, 7.251, 22.328], [5.891, 6.2, 16.296], [6.247, 6.565, 18.176], [7.701, 7.945, 12.456], [7.852, 7.255, 22.341], [6.092, 4.772, 20.587], [4.171, 6.986, 14.501], [7.841, 0.639, 20.864], [0.842, 5.878, 20.862], [0.959, 8.608, 16.017], [4.336, 2.001, 22.346], [4.554, 4.037, 15.228], [4.348, 7.252, 22.339], [7.842, 4.449, 22.398], [9.592, 4.765, 20.577], [2.996, 4.817, 17.01], [6.098, 8.549, 21.969], [9.588, 3.295, 21.969], [0.844, 9.692, 22.384], [0.159, 0.06, 13.55], [2.561, 6.858, 12.474], [7.655, 1.828, 11.907], [5.491, 3.615, 17.418], [6.087, 1.922, 18.194], [3.961, 3.512, 16.827], [5.888, 9.055, 15.348], [10.104, 4.762, 14.07], [7.208, 7.254, 14.412], [5.842, 4.559, 15.998], [2.03, 8.78, 14.201], [5.631, 7.365, 15.062], [2.157, 9.817, 11.859], [3.089, 2.101, 16.809], [2.305, 1.607, 15.05], [3.109, 7.699, 13.647], [9.57, 1.081, 14.049]]}, "run_times": ["melt and quench of 2 cells with the learned potential PET-MAD, 64 runs (161 atoms): 1,920 to 4,810 s each on 4 vCPUs (AMD EPYC, Intel Xeon).", "r²SCAN relaxation, 128 runs (161 atoms): 111 to 1,269 s each on 16 vCPUs (AMD EPYC, Intel Xeon).", "HSE06 single point, 4 runs (161 atoms): 605 to 812 s each on 16 vCPUs (AMD EPYC, Intel Xeon)."]}